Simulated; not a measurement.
{"formula": "Y2Ti2O7", "space_group": "Cmc2_1", "property": "Bader charges", "method": {"name": "r²SCAN, with Bader's analysis of the density", "program": "our DFT code", "known_error": "In our tests on over 100 crystals, our DFT code's and VASP's mean charges of an element differed by 0.01 e in the median, and by about 0.3 e at most, in perchlorates, where our DFT code's match a calculation with all the electrons."}, "notes": ["Sites are numbered by element in the order of the structure's list, and are given only where an element's atoms differ by 0.05 e or more.", "A Bader charge is not an oxidation state: in a salt it's usually smaller, and in an alloy it also counts how the atoms share the space.", "Our own script averages the atoms' charges, and gives any maximum of the density on a bond between two like atoms of a non-metal or metalloid to those atoms.", "The remaining notes are on the crystal's structure and ground state.", "In a wide-gap oxide of Ti, V, Nb, Ta, Mo or W, the gap in r²SCAN is typically 0 to 15% below the measured edge of absorption, by our tests."], "caution": "The crystal's structure or ground state is in some doubt; see the notes after the results.", "structure": {"cell": {"a": 3.704, "b": 25.003, "c": 5.611}, "sites": [["Y", "4a", 0, 0.0472, 0], ["Y", "4a", 0, 0.206, 0.4433], ["Ti", "4a", 0, 0.3377, 0.5011], ["Ti", "4a", 0, 0.4338, 0.0271], ["O", "4a", 0, 0.046, 0.5845], ["O", "4a", 0, 0.1476, 0.0683], ["O", "4a", 0, 0.2771, 0.707], ["O", "4a", 0, 0.2982, 0.235], ["O", "4a", 0, 0.3711, 0.8945], ["O", "4a", 0, 0.4113, 0.3652], ["O", "4a", 0, 0.4789, 0.7551]], "relaxed_in": "r²SCAN", "starting_structure": "a guess, made by putting other elements into another crystal's structure, and relaxing or resizing it with learned potentials"}, "values": {"mean_charges_e": {"Y": 2.29, "Ti": 2.29, "O": -1.31}, "charges_of_unlike_sites_e": {"O1": -1.34, "O2": -1.3, "O3": -1.34, "O4": -1.26, "O5": -1.2, "O6": -1.35, "O7": -1.37}, "mean_basin_volumes_Å3": {"Y": 12.6, "Ti": 7.0, "O": 13.0}}, "ground_state": {"method": "r²SCAN", "program": "our DFT code", "energy_above_hull_meV_per_atom": 61, "magnetic_order": "none"}, "notes_on_the_results": {"notes": ["The remaining notes are on the crystal's structure and ground state.", "The crystal lies 61 meV per atom above another structure of this formula, one built by analogy with a form of Nd₂Ti₂O₇, in space group P2_1.", "Another structure of this formula, a measured one (COD 4030878) in space group Fd-3m, lies 52 meV per atom below the crystal."]}, "run_times": {"this_property": ["Our DFT code, r²SCAN single point with Bader charges (22 atoms, 160 k-points): 60 s on 4 vCPUs (AMD EPYC)."]}}